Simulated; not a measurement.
{"formula": "HfTi6In", "space_group": "Amm2", "property": "electric field gradients and quadrupole couplings", "method": {"name": "r²SCAN", "program": "dft", "known_error": "In our tests on 74 crystals, none a known magnet or with a U, 83 quadrupole couplings lay typically 10% from the measured ones, but small ones can be far off, and in four salts with nearly degenerate d orbitals Fe's Mössbauer splittings were mostly 1.6 to 3 times too large."}, "notes": ["The gradients are for atoms at rest. Vzz is the tensor's principal value of largest size. A coupling is the size of eQVzz/h, for the isotope's tabulated quadrupole moment Q (Stone, IAEA, INDC(NDS)-0833, 2021). A site's number counts its element's sites in the structure's order.", "Spin–orbit coupling is left out, which can move the gradients at and beside Hf and In. In our tests it moved some heavy elements' by next to nothing, and Bi's in Bi₂Se₃ by over half.", "The gradients are those of the magnetic state, whose order, uneven filling of the orbitals or slight distortion can give a site a gradient or an asymmetry that the structure's symmetry forbids. Where it makes a site's atoms differ, the largest is given. An NQR line leaves out the hyperfine field of that order, which would split it.", "The remaining notes are on the crystal's structure and ground state.", "r²SCAN can give a metal moments that are too large, or that the real one lacks, and can choose the wrong order."], "caution": "The crystal's structure or ground state is in some doubt; see the notes after the results.", "values": {"sites": {"Hf": {"Vzz_1e21_V_per_m2": -17.3, "asymmetry": 0.45, "isotope": "177Hf", "quadrupole_coupling_size_MHz": 1408, "highest_NQR_line_MHz": 295}, "Ti1": {"Vzz_1e21_V_per_m2": -0.51, "asymmetry": 0.78, "isotope": "49Ti", "quadrupole_coupling_size_MHz": 3.04, "highest_NQR_line_MHz": 0.609}, "Ti2": {"Vzz_1e21_V_per_m2": 3.2, "asymmetry": 0.79, "isotope": "49Ti", "quadrupole_coupling_size_MHz": 19.1, "highest_NQR_line_MHz": 3.83}, "Ti3": {"Vzz_1e21_V_per_m2": -1.91, "asymmetry": 0.72, "isotope": "49Ti", "quadrupole_coupling_size_MHz": 11.4, "highest_NQR_line_MHz": 2.31}, "Ti4": {"Vzz_1e21_V_per_m2": -1.02, "asymmetry": 0.14, "isotope": "49Ti", "quadrupole_coupling_size_MHz": 6.12, "highest_NQR_line_MHz": 1.31}, "In": {"Vzz_1e21_V_per_m2": 0.71, "asymmetry": 0.26, "Vzz_axis": "along a", "isotope": "115In", "quadrupole_coupling_size_MHz": 13.3, "highest_NQR_line_MHz": 2.21}}}, "structure": {"cell": {"a": 4.688, "b": 6.398, "c": 9.878}, "sites": [["Hf", "2a", 0, 0, 0], ["Ti", "2a", 0, 0, 0.4819], ["Ti", "2b", 0.5, 0, 0.8053], ["Ti", "4d", 0, 0.2204, 0.7413], ["Ti", "4e", 0.5, 0.2214, 0.5369], ["In", "2b", 0.5, 0, 0.2751]], "relaxed_in": "r²SCAN", "starting_structure": "a calculated one from the Alexandria database"}, "ground_state": {"method": "r²SCAN", "program": "dft", "energy_above_hull_meV_per_atom": 82, "magnetic_order": "antiferromagnetic", "kind_of_order_is_decided_in_this_method": false}, "notes_on_the_results": {"notes": ["By Löwdin's projections, In's p orbital along the axis of Vzz holds 1.00 electrons, and the two across it 0.97 each on average. These counts move charge from anions to cations, so they compare only between sites with like neighbours, and to about 0.03 electron. In our tests an imbalance of under 0.2 electron followed the gradient poorly.", "At Hf, Ti1, Ti2, Ti3 and Ti4, a coarser mesh of k-points may change the gradient by up to a quarter, or by 0.04 × 10²¹ V/m² where it is small.", "The remaining notes are on the crystal's structure and ground state.", "The magnetic order is undecided, since the lowest states are too close to rank with confidence."]}, "run_times": {"this_property": ["r²SCAN single point with electric field gradients, 2 runs (8 atoms, spin-polarised): 3.9 min (1,408 k-points) and 5.6 min (2,592 k-points) on 16 vCPUs (AMD EPYC).", "r²SCAN single point (8 atoms, 648 k-points, spin-polarised): 77 s on 16 vCPUs (AMD EPYC).", "Together these used 2.9 vCPU-hours."]}}